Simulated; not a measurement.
{"fragment": "NiH(tmeda)Cl", "formula": "NiC6H17N2Cl", "abbreviations": {"tmeda": "tetramethylethylenediamine, C6H16N2"}, "face": "NiAl(100)", "about": "Part of a network of reactions for the thermal atomic layer deposition of NiAl on itself. The slab was cut from the crystal at rev-vdW-DF2's lattice (a = 2.881 Å), and is 8.6 Å thick, with its lowest 57% of atoms held and Al outermost. In rev-vdW-DF2 its surface energy is 26% above that of the lowest face that was tried, (110), at chemical potentials midway between those of the film's equilibria with its two neighbouring solids. In rev-vdW-DF2's tests of this slab with Cl, CO and an adatom, a finer k-mesh than the energies' moved an energy of adsorption by up to 0.02 eV (1.4%), a wider cell (where the site was the same) by 0.007 eV (0.4%), and more held layers by 0.03 eV (1.9%), where the percentages are of those energies' mean size.", "method": "Plane-wave PAW DFT. rev-vdW-DF2 made the structures and vibrations, from starts that learned potentials proposed, and r²SCAN+rVV10, optB88-vdW and RPBE are single points on those structures. optB88-vdW is close kin to rev-vdW-DF2, so their agreement shows little, and RPBE has no dispersion, so it binds large fragments too weakly. A star marks what is adsorbed. Each fragment is alone in its cell on a clean face, where a film that grows is crowded and rough. Energies are electronic, with no zero-point energy unless they say so. The slab is Al72Ni54, with its lowest 72 atoms held, in a cell of 1.49 nm² by 27.5 Å, with a dipole correction. Its k-mesh is 2×2 shifted for structures and 3×3 shifted for energies, which are extrapolated from a Gaussian smearing of 0.2 eV. Each energy had a search for lower electronic states. rev-vdW-DF2's also tested for a magnet, and the other methods have spin only where it found one. Free molecules and solids were relaxed in rev-vdW-DF2 too, in cells and meshes of their own, and each method has one cutoff for them and the slab. Atoms count as bonded within 1.22 times the sum of their covalent radii plus 0.1 Å, and hollows of different stacking aren't told apart. Wavenumbers are with the slab held still, so by the reduced mass the stretch of a bond to one of its atoms is too low, by up to about half where that atom is much the lighter.", "search": "The learned potential PET-MAD relaxed 112 starts, which were made by docking it at random sites. It then tried 96 changes to the lowest. Another learned potential relaxed 144 more starts. DFT relaxed 3 of the proposed structures.", "known_errors": ["Against 9 binding energies of H, O and small molecules on Ru, Rh and Ir, derived from measurements, the mean absolute error was 0.33 eV (29% of the mean size) in rev-vdW-DF2, 0.49 (43%) in r²SCAN+rVV10, 0.33 (29%) in optB88-vdW and 0.29 (25%) in RPBE. In rev-vdW-DF2, all of them were too strong. RPBE's error is mostly that of NH₃ and two alkanes, which it binds too weakly or not at all. In rev-vdW-DF2, 7 differences between them of over 0.2 eV (0.61 on average) were 25% off, and 100% had the right sign. So rev-vdW-DF2 missed our pass mark (0.2 eV and 25%, with differences under 50% off and 85% right in sign). Trends between faces are barely tested. No measured case had a halogen, a precursor or a large ligand, or was on Mo or a compound.", "In all 26 whole reactions that were checked against tabulated enthalpies (of metal halides, carbonyls and RuO₄), all four methods put the way from the gaseous precursor to the film too far uphill, by a mean 1.6 to 1.9 eV a molecule (47% to 57% of the mean size). Their spread doesn't show this error, and how it's shared among the steps is unknown.", "A random 75 early fragments were searched again, about three times as hard and from another seed. In rev-vdW-DF2 that found a state over 0.1 eV lower (3% of a mean formation energy) in 6 of them, by at most 0.8 eV. The larger ones among them had had about 50 to 65 starts on PET-MAD, where later ones have 112."], "first_starts_that_became_something_else_on_PET-MAD": {"NiH(tmeda)* + Cl*": 82, "NiH(CH3N(CH2)CH3)2Cl*": 1}, "formation_energy_eV": {"reaction": "Ni(solid) + 6 CH4(g) + 2 NH3(g) + HCl(g) → NiH(tmeda)Cl* + 7 H2(g)", "rev-vdW-DF2": 0.99, "r²SCAN+rVV10": 1.32, "optB88-vdW": 0.75, "RPBE": 4.32, "range": "3.57 eV, 193% of their mean size (0.57 eV without RPBE)", "signs": "agree"}, "in_rev-vdW-DF2": {"bonded": "Ni to 4 Al and 1 Ni; N to 1 Al; Cl to 1 Al; H to 1 Al", "bonds_to_the_slab_Å": {"Ni1–Al(s)": [2.36, 2.44, 2.46, 2.56], "Ni1–Ni(s)": [2.75], "N17–Al(s)": [2.23], "Cl26–Al(s)": [2.27], "H27–Al(s)": [1.7]}, "own_bonds_Å": {"Ni1–N6": 2.12, "C2–N6": 1.48, "N6–C7": 1.48, "N6–C11": 1.49, "C11–C14": 1.53, "C14–N17": 1.5, "N17–C18": 1.49, "N17–C22": 1.49, "Ni1–Cl26": 2.51, "Ni1–H27": 1.69}, "bader_charge_e": -2.27, "bader_charges_e": {"Ni1": -0.76, "C2": 0.29, "N6": -0.91, "C7": 0.29, "C11": 0.29, "C14": 0.26, "N17": -1.09, "C18": 0.27, "C22": 0.27, "Cl26": -0.8}, "work_function_eV": {"clean": 4.24, "with_it": 3.15}, "d_band_centre_of_the_bonded_atoms_when_clean_eV": -1.97, "largest_move_of_a_slab_atom_Å": 0.19, "poses_and_their_eV_above_it_on_the_structures_mesh": [["Ni to 4 Al and 1 Ni; N to 1 Al; Cl to 1 Al; H to 1 Al", 0.0], ["Ni to 4 Al and 1 Ni; N to 1 Al; Cl to 1 Al; H to 1 Al", 0.03], ["Ni to 4 Al and 1 Ni; N to 1 Al; Cl to 1 Al; H to 1 Al", 0.12]], "structure_Å": "Ni1 0.00 0.00 1.38; C2 0.35 0.35 4.30; H3 0.91 0.22 5.25; H4 -0.66 -0.06 4.42; H5 0.25 1.42 4.08; N6 1.03 -0.35 3.20; C7 1.01 -1.80 3.49; H8 1.48 -2.00 4.48; H9 -0.02 -2.16 3.50; H10 1.57 -2.35 2.72; C11 2.46 0.07 3.14; H12 2.97 -0.29 4.06; H13 2.93 -0.46 2.29; C14 2.63 1.58 3.01; H15 2.55 2.04 4.01; H16 1.83 2.00 2.38; N17 3.94 2.03 2.42; C18 4.14 3.43 2.88; H19 3.30 4.06 2.53; H20 4.19 3.46 3.98; H21 5.07 3.83 2.46; C22 5.07 1.23 2.97; H23 5.05 1.26 4.07; H24 6.01 1.67 2.61; H25 5.01 0.19 2.62; Cl26 -2.31 -0.24 2.31; H27 -0.12 1.66 1.70; Ni(s) -0.20 0.00 -1.37; Al(s) -0.12 2.04 0.04; Al(s) 1.85 -0.09 -0.08; Al(s) -2.19 -0.05 0.05; Al(s) -0.10 -2.05 0.03; Al(s) 3.89 2.02 0.18"}, "run_times": ["a search for a fragment's poses with the learned potential PET-MAD (153 atoms): 1,652 s on 16 vCPUs (Intel Xeon).", "relaxations with a learned potential, and not DFT (153 atoms): 38 s on one shared H100.", "rev-vdW-DF2 relaxation of a slab, 4 runs (126 to 153 atoms): 69 to 712 s each on 16 vCPUs (AMD EPYC, Intel Xeon).", "rev-vdW-DF2 single point on a slab, with a search for lower electronic states, 3 runs (126 to 153 atoms): 41 to 1,472 s each on 16 vCPUs (AMD EPYC, Intel Xeon).", "r²SCAN+rVV10 single point on a slab, with a search for lower electronic states, 2 runs (126 to 153 atoms): 276 to 311 s each on 16 vCPUs (AMD EPYC, Intel Xeon).", "optB88-vdW single point on a slab, with a search for lower electronic states, 2 runs (126 to 153 atoms): 199 to 259 s each on 16 vCPUs (Intel Xeon).", "RPBE single point on a slab, with a search for lower electronic states, 2 runs (126 to 153 atoms): 110 to 196 s each on 16 vCPUs (Intel Xeon).", "rev-vdW-DF2 force constants of an adsorbate by finite differences in the DFT code, 5 runs (153 atoms): 818 to 1,564 s each on 16 vCPUs (AMD EPYC, Intel Xeon)."]}